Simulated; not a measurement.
{"film": "amorphous Ga–Zn oxide (Ga:Zn = 2:1)", "defect": "one H in an oxygen vacancy", "method": "Plane-wave PAW DFT in VASP 6.6.1, with the potentials In_d, Ga_d_GW, Zn, O and H, at 450 eV, in a periodic amorphous cell of about 72 metal atoms, made self-consistent at the one k-point (¼, ¼, ¼). Each run begins with a rough one in PBEsol, which in a charged cell gives a BRMIX warning, as it starts from neutral atoms. Every run is a single point at a structure that r²SCAN relaxed in our DFT code, in a cell that a learned potential had quenched. A defect's structure is a minimum from a search about one site. It needn't be the lowest there, nor its charge the stable one. The cell has one defect for about 100 O, and a uniform background cancels any charge. Its O are matched to the perfect film's by the least movement, which also names any vacant site, and a distance from the defect is from the nearest of that site and its H. r²SCAN and LAK are meta-GGAs, and HSE06 is a screened hybrid. A shift is a core electron's binding energy, as XPS sees it, less its element's mean in the perfect cell. An initial-state shift has no hole, and is that of the depth of r²SCAN's 1s level, for the metals too. A shift with the hole comes from the cost in total energy of taking an electron from one atom's O 1s, In 3d, Ga 2p or Zn 2p shell and out of the cell, while the valence electrons relax, without spin, and the atoms and the other core electrons are held. That cost less the 1s level's depth is set against its mean over eight O, or two atoms of that metal, drawn at random from the perfect cell, and the difference is added to the initial-state shift. A defect's cell is aligned with the perfect one on the levels of the half of the atoms that lie furthest from the defect. The atoms described are any hydroxyl's O, the nearest metal to any H on metal and, where electrons are trapped, the nearby metal or pair of metals whose spheres gain most s electrons in r²SCAN. Beside an H, those must also match the metals that hold the electrons in our DFT code. If that leaves no O or no metal, the most changed one is added, which is that within 4 Å whose 1s level the defect moves most, up or down. In, Ga and Zn count as bonded to O within 2.65, 2.35 and 2.5 Å, and to H within 2.45, 2.2 and 2.25, and H to O within 1.3.", "film's_making": "The film is modelled by 8 cubic, periodic and stoichiometric cells of 168 atoms, with no surface and no hydrogen of their own. A learned potential cooled each from a melt, at 10 K/ps from 1,900 to 700 K, at no pressure. r²SCAN relaxed the cells to zero pressure, though a cube keeps a shear stress of about 1 GPa, and aged them: it put a vacancy (neutral, and +2) or a proton at each O, or a hydride beside each metal atom, relaxed, undid that and relaxed again, and kept any form that was over 0.04 eV lower with no O–O or metal–metal bond. A wider search can still find lower ones. A sputtered or ALD film isn't made so, and its structure may differ.", "known_errors": "An initial-state shift can have the wrong sign beside a defect: in our first 450 or so defects, r²SCAN's hole added 0.4 to 1.0 eV at a hydroxyl, and took 0.3 to 1.0 eV from a metal with trapped electrons, 0.2 ± 0.1 from a hydride's metal and 0.1 ± 0.2 from an O beside a vacancy. Beside a charged defect that was alone, with no free carriers, the shifts would be roughly 0.2 eV higher for each positive charge and lower for each negative one, which can be 100% of them, and that isn't added. The few drawn atoms leave the zero of the shifts with a hole unsure by about 0.04 eV, or 8% of a shift of 0.5 eV. In five defects' cells, a cutoff of 600 eV or four k-points moved r²SCAN's shifts by at most 0.01 eV, or 2% of their mean size. Between gases, such shifts were within about 5% of those of PySCF with all electrons, though each metal had only two or three gases. No larger cell was tried, and no second code has repeated a film.", "lab_check": "Against hydroxyls' measured O 1s shifts in eight crystalline hydroxides and oxyhydroxides, r²SCAN's were 14% (0.16 eV) off on average, mostly too small, which passes our bar of 25%. LAK's and HSE06's were 12% off. In amorphous InGaZnO₄, ZnGa₂O₄ and ZnAl₂O₄, seven separations of O 1s from a metal's line, less the same in that metal's own oxide, were 92% (0.23 eV) off in r²SCAN, which misses that bar, though the sources themselves scatter by 0.1 to 0.3 eV. The shifts of metal–metal bonds in GaSe and InSe had the right sign and were 33% too small, but are too few for a test. No shift at a vacancy or a hydride was checked.", "series": "XPS shifts: single H atoms in oxygen vacancies in amorphous Ga–Zn oxide (Ga:Zn = 2:1)", "cell": {"name": "cell 3, site 93", "atoms_with_no_defect": "Ga48 Zn24 O96", "side_Å": 12.69, "film's_density_g/cm³": 5.08}, "charge": "−1", "hydrogen_is": "H on metal", "metals_about_the_vacant_site_in_the_perfect_film": "Ga2Zn2", "atoms_within_4_Å_of_the_defect_or_described_below,_by_their_numbers_in_this_cell,_xyz_in_Å": "the vacant site: 1.40 1.09 1.70; H 167: 0.00 0.00 0.00; Zn 59: 2.88 1.64 1.56; Ga 21: 1.56 -0.39 0.04; Zn 49: -1.82 -0.38 -0.20; Ga 40: 1.03 3.01 0.87; Ga 28: -0.03 1.67 -1.53; O 110: 1.12 -1.35 1.69; Zn 60: 0.93 -0.49 3.50; O 163: -1.39 0.52 -1.97; O 142: 1.68 1.01 -1.49; O 121: -1.79 -0.44 1.73; O 92: 3.28 1.13 3.47; O 145: 3.39 -0.15 0.58; O 141: -0.57 2.57 0.00; O 156: 1.96 -1.64 -1.30; Zn 65: -0.76 -2.08 1.97; O 112: -1.82 -2.30 -0.63; O 90: -1.36 2.31 3.09; O 113: 0.43 0.77 4.87; O 157: 1.37 3.28 4.33; O 129: 4.21 2.32 0.10; Zn 70: 1.94 -0.44 -2.93; O 117: 1.04 4.66 1.72; Ga 39: 2.66 2.11 4.96; O 93: 2.54 -1.68 3.83; O 77: -3.65 0.30 -0.68; Ga 17: 4.00 -0.50 3.86; O 104: 1.83 3.94 -0.78; Ga 13: -2.45 0.78 2.85; Ga 41: -0.93 -3.11 -2.05; Zn 69: 3.04 2.52 -1.51; Ga 27: -0.40 2.52 4.87; Zn 57: -1.07 -0.39 -3.75; O 144: -0.14 -2.08 -3.37", "about_this_form": ["Its H is bonded as at charge +1, and metals nearby trap the two further electrons. Except in Ga-rich films with no In, such forms nearly always lie over their site's form at +1 in HSE06, even with the Fermi level at the conduction edge."], "atoms": [{"line": "O 1s of atom 90", "is": "the most changed O within 4 Å", "neighbours_(and_how_many_O_each_metal_has)": "Ga at 1.87 Å (4 O), Ga at 1.89 Å (4 O), Ga at 2.04 Å (5 O)", "from_the_defect_Å": 3.32, "in_the_perfect_film": "Ga at 1.94 Å (4 O), Ga at 1.96 Å (4 O), Ga at 1.99 Å (4 O)", "moved_from_there_Å": 0.29, "initial-state_shift_in_r²SCAN_eV": 0.14, "of_which_the_change_from_the_perfect_film_eV": -0.94, "shift_with_the_hole_eV": {"r²SCAN": 0.06, "LAK": 0.07, "HSE06": 0.07}}, {"line": "Ga 2p of atom 21", "is": "the nearest metal to an H on metal", "neighbours": "O at 1.87, 1.92, 1.96 and 2.08 Å; H at 1.61 Å; nearest metal Zn at 2.86 Å", "from_the_defect_Å": 1.61, "in_the_perfect_film": "O at 1.88, 1.90, 1.91, 1.98 and 2.03 Å; nearest metal Ga at 2.78 Å", "moved_from_there_Å": 0.31, "initial-state_shift_in_r²SCAN_eV": -0.4, "of_which_the_change_from_the_perfect_film_eV": 0.01, "shift_with_the_hole_eV": {"r²SCAN": -0.71, "LAK": -0.69, "HSE06": -0.75}}, {"line": "Zn 2p of atom 59", "is": "a metal with a share of the trapped electrons", "neighbours": "O at 2.01, 2.10 and 2.11 Å; nearest metal Ga at 2.40 Å", "from_the_defect_Å": 1.58, "in_the_perfect_film": "O at 1.97, 2.00, 2.15, 2.20 and 2.23 Å; nearest metal Ga at 2.90 Å", "moved_from_there_Å": 0.84, "s_electrons_gained_in_r²SCAN": 0.14, "initial-state_shift_in_r²SCAN_eV": 0.64, "of_which_the_change_from_the_perfect_film_eV": 0.44, "shift_with_the_hole_eV": {"r²SCAN": -0.06, "LAK": -0.1, "HSE06": -0.11}}, {"line": "Ga 2p of atom 40", "is": "a metal with a share of the trapped electrons", "neighbours": "O at 1.86, 1.87 and 2.05 Å; nearest metal Zn at 2.40 Å", "from_the_defect_Å": 2.12, "in_the_perfect_film": "O at 1.82, 1.85, 1.85 and 1.96 Å; nearest metal Zn at 2.90 Å", "moved_from_there_Å": 1.15, "s_electrons_gained_in_r²SCAN": 0.13, "initial-state_shift_in_r²SCAN_eV": -0.48, "of_which_the_change_from_the_perfect_film_eV": -0.59, "shift_with_the_hole_eV": {"r²SCAN": -0.95, "LAK": -0.97, "HSE06": -1.03}}], "other_atoms_within_4_Å": {"columns": "the atom (and its neighbours), its distance from the defect in Å, its initial-state shift in r²SCAN, and the change in that from the perfect film, in eV", "rows": ["Zn 49 (4 O and 1 H, was 4 O) 1.87 -0.49 -0.22", "Ga 28 (4 O) 2.27 -0.22 -0.04", "O 110 (Ga2Zn2) 2.43 -0.31 0.27", "Zn 60 (4 O, was 5 O) 2.45 0.55 0.43", "O 163 (Ga2Zn2) 2.47 -0.19 -0.14", "O 142 (Ga2Zn2) 2.47 -0.29 -0.25", "O 121 (GaZn2) 2.53 -0.69 -0.38", "O 92 (Ga2Zn) 2.59 0.38 0.13", "O 145 (Ga2Zn, was Ga3) 2.61 -0.47 0.06", "O 141 (Ga2Zn) 2.63 -0.32 -0.35", "O 156 (Ga2Zn) 2.87 -0.44 0.60", "Zn 65 (5 O, was 6 O) 2.97 0.15 0.12", "O 112 (GaZn2, was GaZn3) 3.00 -0.46 -0.28", "O 113 (Ga2Zn) 3.34 0.10 0.13", "O 157 (Ga3) 3.43 0.29 -0.12", "O 129 (GaZn3) 3.46 -0.33 -0.45", "Zn 70 (4 O) 3.55 -0.19 0.01", "O 117 (Ga2Zn, was Ga2Zn2) 3.59 -0.83 -0.56", "Ga 39 (4 O) 3.65 0.08 0.06", "O 93 (Ga2Zn2) 3.68 -0.02 -0.08", "O 77 (Ga2Zn) 3.73 -0.39 -0.20", "Ga 17 (4 O) 3.74 -0.15 0.00", "O 104 (Ga2Zn2, was GaZn2) 3.80 -0.40 0.71", "Ga 13 (4 O) 3.84 -0.01 -0.43", "Ga 41 (4 O) 3.84 -0.22 -0.05", "Zn 69 (4 O) 3.88 -0.45 0.09", "Ga 27 (5 O, was 4 O) 3.92 0.33 -0.24", "Zn 57 (6 O) 3.92 -0.36 -0.01", "O 144 (Ga2Zn) 3.97 0.07 0.03"]}, "initial-state_shifts_in_r²SCAN_of_the_cell's_95_O": {"mean_change_from_the_perfect_film_of_the_18_within_4_Å_eV": -0.1, "greatest_eV": {"here": 0.91, "at_the_same_sites_in_the_perfect_film": 1.07}, "number_over_+0.8_eV": {"here": 3, "at_the_same_sites_in_the_perfect_film": 4}}, "rough_addition_to_the_shifts_beside_the_defect_if_it_were_alone,_with_no_background_or_free_carriers,_as_a_point_charge_in_the_film's_calculated_static_permittivity_eV": -0.26, "mean_seconds_for_one_hole_on_16_vCPUs,_with_the_last_two_starting_from_r²SCAN's_orbitals": {"the start in PBEsol": 248, "r²SCAN": 264, "LAK": 284, "HSE06": 2729}, "run_times": ["r²SCAN ground state, with core levels and field gradients, in VASP, 2 runs (168 atoms): 533 to 660 s each on 16 vCPUs (AMD EPYC, Intel Xeon).", "single points with a core hole in r²SCAN, then LAK, then HSE06, in VASP, 4 runs (168 atoms): 3,215 to 3,662 s each on 16 vCPUs (Intel Xeon).", "LAK ground state, with core levels and field gradients, in VASP (168 atoms): 618 s on 16 vCPUs (Intel Xeon).", "HSE06 ground state, with core levels and field gradients, in VASP (168 atoms): 4,706 s on 16 vCPUs (AMD EPYC)."]}